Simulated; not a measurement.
{"formula": "Rb3Cr(OH)6", "space_group": "R-3c", "property": "Bader charges", "method": {"name": "r²SCAN+U (U = 1 eV on Cr), with Bader's analysis of the density", "program": "our DFT code", "known_error": "In our tests on over 100 crystals, our DFT code's and VASP's mean charges of an element differed by 0.01 e in the median, and by about 0.3 e at most, in perchlorates, where our DFT code's match a calculation with all the electrons."}, "notes": ["A Bader charge is not an oxidation state: in a salt it's usually smaller, and in an alloy it also counts how the atoms share the space.", "Our own script averages the atoms' charges, and gives any maximum of the density on a bond between two like atoms of a non-metal or metalloid to those atoms.", "The remaining notes are on the crystal's structure and ground state.", "In our tests on oxides, the gap in r²SCAN with a U missed measured ones by 0.5 eV on average, and was about as often too wide as too narrow.", "r²SCAN+U can choose the wrong magnetic order, or give one to a crystal that really has none."], "caution": "The crystal's structure or ground state is in some doubt; see the notes after the results.", "structure": {"cell": {"a": 11.123, "c": 11.375}, "sites": [["Rb", "18e", 0.3731, 0, 0.25], ["Cr", "6b", 0, 0, 0], ["O", "36f", 0.0087, 0.1506, 0.3948], ["H", "36f", 0.0552, 0.1447, 0.3255]], "relaxed_in": "r²SCAN+U (U = 1 eV on Cr)", "starting_structure": "a calculated one from the Materials Project"}, "values": {"mean_charges_e": {"Rb": 0.87, "Cr": 1.89, "O": -1.26, "H": 0.51}, "mean_basin_volumes_Å3": {"Rb": 25.4, "Cr": 7.9, "O": 16.5, "H": 3.3}}, "ground_state": {"method": "r²SCAN+U", "program": "our DFT code", "energy_above_hull_meV_per_atom": 0, "magnetic_order": "antiferromagnetic"}, "notes_on_the_results": {"notes": ["The remaining notes are on the crystal's structure and ground state.", "Learned potentials relaxed some other structures of this formula and put them higher, and DFT didn't calculate them, so one may still be lower."]}, "run_times": {"this_property": ["Our DFT code, r²SCAN+U single point with Bader charges (32 atoms, 5×5×5 k-mesh, spin-polarised): 33 s on 16 vCPUs (AMD EPYC)."]}}